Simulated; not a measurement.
{"formula": "C13H15AlN2", "space_group": "P-1", "property": "spin–orbit splittings at the band edges", "method": {"name": "r²SCAN with spin–orbit coupling", "program": "dft", "known_error": "In our tests on 11 semiconductors with no atom heavier than tellurium, r²SCAN's split-off energies were typically 5% under the measured ones (in Carrier and Wei, arXiv:cond-mat/0403409), while its gaps are usually too narrow, and its spin splittings have had only one test against measurement (Sakano et al., arXiv:1205.3005)."}, "notes": ["The bands, and so the gap, were made self-consistent with spin–orbit coupling, with no atom moved.", "The crystal has an inversion, which with time reversal keeps every level twofold, so no band's spins are split.", "Coordinates of k are in the reciprocal axes of the conventional cell.", "The remaining notes are on the crystal's structure and ground state.", "In a crystal of molecules, the gap in r²SCAN+rVV10 was typically 35 to 45% narrower than by G₀W₀ in our tests."], "structure": {"cell": {"a": 7.855, "b": 8.55, "c": 9.358, "alpha": 107.18, "beta": 109.04, "gamma": 91.71}, "sites": [["N", "2i", 0.0387, 0.2095, 0.0287], ["N", "2i", 0.1704, 0.0257, 0.8701], ["H", "2i", 0.0113, 0.6984, 0.6948], ["H", "2i", 0.0235, 0.3785, 0.8251], ["H", "2i", 0.1281, 0.2889, 0.5929], ["H", "2i", 0.157, 0.5371, 0.5423], ["H", "2i", 0.2089, 0.0758, 0.2944], ["H", "2i", 0.2595, 0.022, 0.5412], ["H", "2i", 0.2987, 0.6261, 0.834], ["H", "2i", 0.2797, 0.8604, 0.7258], ["H", "2i", 0.3186, 0.4285, 0.0583], ["H", "2i", 0.3893, 0.9552, 0.3123], ["H", "2i", 0.42, 0.6761, 1.0391], ["H", "2i", 0.4072, 0.721, 0.5395], ["H", "2i", 0.3984, 0.1327, 0.2537], ["H", "2i", 0.4749, 0.7934, 0.9321], ["H", "2i", 0.4827, 0.6622, 0.2939], ["Al", "2i", 0.2018, 0.8884, 0.0145], ["C", "2i", 0.0835, 0.2658, 0.8002], ["C", "2i", 0.099, 0.1689, 0.8995], ["C", "2i", 0.0937, 0.383, 0.3005], ["C", "2i", 0.1414, 0.2151, 0.6713], ["C", "2i", 0.1344, 0.3482, 0.1595], ["C", "2i", 0.1896, 0.5158, 0.4347], ["C", "2i", 0.2141, 0.0671, 0.6416], ["C", "2i", 0.2249, 0.9764, 0.7429], ["C", "2i", 0.2776, 0.4525, 0.1615], ["C", "2i", 0.308, 0.0253, 0.2405], ["C", "2i", 0.3289, 0.6195, 0.434], ["C", "2i", 0.3597, 0.73, 0.9446], ["C", "2i", 0.3719, 0.5854, 0.2964]], "relaxed_in": "r²SCAN+rVV10", "starting_structure": "a measured one from the Crystallography Open Database"}, "values": {"r²SCAN_gap_without_the_coupling_eV": 2.09, "r²SCAN_gap_with_the_coupling_eV": 2.09, "valence_top_at": "zone-boundary point k = (0.5, −0.5, 0)", "conduction_bottom_at": "zone-boundary point k = (0.5, 0, −0.5)", "valence_spin_splitting_meV": 0, "valence_spin_splitting_coefficient_α_eV_Å": 0, "conduction_spin_splitting_meV": 0, "conduction_spin_splitting_coefficient_α_eV_Å": 0}, "ground_state": {"method": "r²SCAN+rVV10", "program": "dft", "energy_above_hull_meV_per_atom": 198, "magnetic_order": "none"}, "notes_on_the_results": {"notes": ["Without the coupling, neither edge is a threefold level that lies clear of the other bands, so no split-off energy is given.", "The remaining notes are on the crystal's structure and ground state.", "Its volume ends 6% smaller than in the measured structure from which it began. The calculation leaves out thermal and zero-point expansion."]}, "run_times": {"this_property": ["r²SCAN single point, 2 runs (62 atoms): 6 s (18 k-points) and 18 s (80 k-points) on 16 vCPUs (AMD EPYC).", "r²SCAN single point with band energies, 3 runs (62 atoms, 18 k-points): from 7 s (bands at 15 k-points) to 15 s (bands at 59 k-points) on 16 vCPUs (AMD EPYC), summing to 36 s.", "r²SCAN+SOC single point with band energies (62 atoms, 18 k-points, with a search for the band edges over many further k-points): 23 s on 16 vCPUs (AMD EPYC).", "Together these used 22 vCPU-minutes."]}}